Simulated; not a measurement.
{"material": "amorphous SiO₂/largely crystalline HfO₂ with an oxide layer of Ta, at 10.9×10¹⁴ cations/cm²", "family": "thinner and thicker dipole layers between amorphous silica and largely crystalline hafnia", "design": {"dopant": "Ta", "codopant": null, "share": 50, "cations": 12}, "added_cations_1e14_per_cm2": {"Ta": 10.88}, "method": "Learned potentials made this structure. NEP89 quenched the two films, and PET-MAD relaxed them, and then, with every mass set to 25 u, melted the middle of the stack at 5000 K, held it at 3200 K for 4.5 ps, cooled it to 1400 K in 9 ps and then to 100 K, and relaxed it. r²SCAN at 500 eV (PAW, Γ point, dipole correction) then relaxed it for up to 12 steps, towards 0.12 eV/Å. Atoms tagged 0 stayed where the potentials put them, and those tagged 2 moved as one body. The undoped stacks' and crystalline oxides' values were calculated beforehand in the DFT code, with the same PAW files. A threshold shift is the vacuum step of a blank, which is the same stack with a layer of HfO₂, less this stack's. The blank's layer has as many cations as this one. What HSE06 adds to the blank is taken from a blank with eight. No cell was tested for whether bonds still join the silica to the hafnia.", "check_against_measurements": "At this dose the method failed its check. With La, Al and Y, mean shifts from the blank were 0.37 V off, where predicting no shift gives 0.29, though the three came out in the measured order. From the stack with no layer, which wasn't the check's zero, they were 0.20 V off. The measured values were interpolated or scaled from other doses, and the other elements and quantities are unchecked at this one. Measured with Ta alone, in other stacks: about +0.1 V from a cap of unknown dose (Sato et al., VLSI Symposium 2008).", "limits": "There is no silicon channel, gate metal or fixed charge, and the layer was put at the interface by hand. The potentials have no explicit long-range electrostatics. PET-MAD's energies favour large dipoles more than r²SCAN's do, so it probably exaggerates differences between layers. The slab's free faces can set its gap. The melt's height is fixed by an assumed volume for each oxide, which the added thickness mostly repeats.", "note": "This is one small glass. Its step scatters from glass to glass by 0.6 to 1.2 V, depending on the layer, so only the mean of many is a prediction. A state's shares are as the DFT code divides it among the atoms, and another division would give other shares.", "zero_of_the_shifts": "The blank only adds HfO₂ to HfO₂, which should shift nothing, yet its vacuum step lies 0.41 ± 0.05 V from that of the stack with no layer, for an unknown cause. So the zero of these shifts is unsure by about that much, and those from the blank were mostly more negative than the measured ones. This layer's mean shift is negative from the blank and positive from the stack with no layer, so the calculation doesn't show which way it moves a threshold.", "threshold_shift_of_all_cells_V": {"mean": -0.365, "standard_error": 0.061, "cells": 128, "mean_from_the_stack_with_no_layer": 0.045}, "r2SCAN": {"vacuum_step_hafnia_less_silica_eV": -1.267, "slab_gap_eV": 3.366, "highest_filled_state_shares": {"O": 0.94, "Si": 0.0, "Hf": 0.06, "Ta": 0.0}, "lowest_empty_state_shares": {"O": 0.35, "Si": 0.0, "Hf": 0.06, "Ta": 0.59}, "threshold_shift_V": -0.617, "largest_force_left_eV_per_angstrom": 0.094, "dopants": {"Ta": {"effective_coordination_number": 4.97, "oxygen_bond_angstrom": 1.933, "share_of_its_oxygens_on_Si": 0.28, "share_of_its_oxygens_on_Hf": 0.54}}, "Si_O_Si_bridges": 41, "oxygens_on_one_Si": 14, "O_O_bonds": 0}, "structure_from_the_learned_potentials": {"cell_angstrom": [10.5, 10.5, 32.0], "elements": "O O O Si O O O Si Si Si O O O O Si O O O O O O O O O O Si Si O O O Si Si O Si O O Si O O O Si Si Si O Si O O Si O O O O O O O O Si O Si O O Si Si O Si O Si Si O Si O O O Hf O O Hf O O Hf O O O Hf O O Hf Hf Hf O O Hf Hf O O O Hf Hf O O O O O O O Hf O Hf Hf Hf O O O O O O O Hf O O Hf O O Hf O Hf O O O Hf Hf O Hf O O O O O O O O Hf Hf O Ta O O O O Ta O O O O O Ta O Ta O O O Ta Ta Ta Ta O O Ta O O O Ta O Ta O O O O O Ta O O O O O O", "tags": "100111011010110110000010100110101110001000001010011100100010110000110111221221111112122221112211212222122111121212221111221121111111212112222121111111111111111111111111111111111111111111", "positions_angstrom": [[7.295, 0.022, 12.46], [8.244, 7.063, 5.453], [1.873, 1.411, 7.272], [2.05, 4.548, 11.143], [9.901, 2.972, 16.388], [2.077, 6.011, 10.428], [1.326, 9.439, 7.541], [6.471, 6.633, 10.715], [10.153, 2.879, 9.868], [7.905, 9.722, 8.748], [4.218, 0.443, 15.875], [9.821, 8.393, 6.731], [7.185, 7.883, 11.522], [9.108, 7.315, 16.674], [4.308, 3.884, 6.661], [3.255, 7.615, 12.176], [5.756, 3.184, 10.473], [9.495, 9.501, 9.078], [7.973, 9.884, 5.537], [5.726, 4.216, 5.938], [7.394, 2.097, 5.805], [3.8, 10.243, 7.766], [1.863, 9.389, 13.356], [7.485, 3.846, 7.854], [7.349, 6.022, 9.48], [7.238, 3.66, 6.242], [0.405, 1.994, 7.021], [1.029, 3.48, 10.462], [5.504, 3.657, 13.387], [1.698, 5.361, 8.008], [6.206, 3.25, 14.792], [2.68, 9.256, 8.389], [3.495, 3.942, 10.825], [4.01, 8.416, 10.986], [9.599, 1.749, 10.868], [7.784, 0.582, 7.867], [1.443, 4.853, 6.477], [3.001, 4.612, 5.967], [7.599, 2.931, 12.146], [8.394, 4.509, 5.463], [8.338, 4.94, 8.712], [3.43, 1.327, 7.662], [1.965, 6.646, 8.947], [0.536, 7.417, 9.004], [6.634, 9.424, 11.484], [4.382, 4.26, 8.265], [9.202, 4.185, 9.814], [0.031, 8.687, 8.134], [7.431, 8.528, 7.71], [2.939, 9.293, 10.057], [5.031, 9.48, 11.687], [8.219, 2.044, 21.867], [0.649, 3.451, 6.384], [0.347, 5.81, 5.674], [6.962, 9.943, 9.988], [4.195, 2.248, 6.574], [9.213, 5.822, 5.989], [9.158, 5.789, 7.616], [6.264, 3.796, 11.916], [9.852, 1.128, 6.141], [1.875, 4.644, 12.764], [2.671, 8.02, 13.622], [8.248, 0.815, 6.314], [3.086, 7.684, 8.328], [8.273, 8.459, 6.294], [10.147, 2.132, 8.417], [9.203, 3.522, 15.01], [4.376, 3.33, 9.632], [3.798, 1.894, 9.134], [0.454, 9.957, 13.907], [5.291, 9.195, 17.304], [5.013, 7.285, 10.278], [9.23, 1.114, 24.271], [5.306, 9.95, 24.972], [5.71, 3.036, 22.477], [4.032, 2.808, 26.17], [5.505, 6.271, 24.66], [1.518, 0.779, 20.496], [9.569, 7.997, 23.933], [2.287, 0.838, 22.486], [2.282, 1.318, 17.493], [3.465, 5.429, 15.299], [8.54, 9.615, 22.488], [2.926, 7.833, 25.916], [9.892, 5.985, 22.63], [1.138, 4.484, 24.477], [5.399, 2.738, 24.629], [7.859, 1.071, 25.808], [0.468, 6.48, 24.459], [0.499, 8.766, 18.369], [5.765, 9.524, 23.009], [10.207, 2.098, 20.888], [2.685, 4.487, 25.779], [3.486, 9.788, 26.365], [8.928, 3.838, 23.966], [7.268, 6.861, 23.618], [0.067, 2.682, 24.736], [7.031, 0.279, 22.183], [6.105, 8.219, 25.461], [6.954, 6.058, 26.157], [3.892, 4.391, 24.134], [6.42, 4.456, 24.252], [1.934, 6.848, 22.984], [8.82, 9.592, 25.77], [1.231, 8.428, 25.007], [0.61, 8.027, 16.523], [0.64, 2.273, 22.642], [5.829, 9.143, 19.379], [7.67, 3.855, 22.416], [8.081, 7.692, 25.331], [1.3, 5.779, 19.347], [9.228, 2.741, 26.289], [4.51, 7.849, 20.224], [1.554, 2.817, 26.342], [1.656, 6.242, 26.22], [1.21, 0.825, 24.801], [3.416, 9.847, 22.087], [8.453, 7.607, 22.103], [6.628, 0.23, 20.219], [2.854, 3.815, 18.118], [10.317, 9.921, 24.208], [3.959, 7.861, 24.258], [6.624, 7.215, 18.475], [5.731, 6.242, 20.031], [6.243, 0.128, 26.547], [2.841, 1.942, 19.367], [6.927, 7.913, 20.826], [3.352, 2.319, 21.434], [2.89, 7.981, 17.089], [3.553, 7.912, 22.135], [0.635, 9.261, 20.251], [9.463, 4.035, 20.925], [7.992, 4.384, 25.655], [4.816, 6.058, 22.237], [6.523, 1.01, 24.243], [2.005, 7.908, 20.783], [7.642, 3.963, 15.122], [6.753, 2.823, 26.138], [9.384, 6.117, 25.667], [3.909, 1.012, 24.294], [4.11, 6.099, 26.178], [0.898, 6.225, 21.344], [2.785, 1.207, 25.94], [0.735, 9.957, 22.441], [8.334, 4.262, 19.339], [7.792, 9.323, 18.251], [1.59, 9.912, 16.314], [10.164, 4.708, 14.458], [6.336, 5.406, 11.76], [3.279, 9.934, 17.209], [0.891, 0.949, 14.514], [4.584, 4.528, 20.176], [0.806, 2.916, 19.25], [9.934, 10.414, 12.753], [6.13, 6.814, 15.855], [0.851, 1.57, 16.231], [7.234, 9.353, 15.522], [7.398, 7.88, 16.834], [9.225, 2.22, 14.027], [5.282, 3.511, 16.122], [9.937, 7.708, 20.725], [6.114, 0.276, 15.969], [1.036, 4.597, 18.068], [4.239, 6.846, 16.162], [8.677, 1.342, 12.452], [9.862, 0.645, 17.226], [1.726, 3.288, 15.597], [1.573, 4.975, 14.632], [9.543, 0.266, 20.057], [6.46, 1.628, 14.703], [6.929, 1.135, 17.375], [8.512, 0.556, 18.456], [9.544, 4.991, 18.215], [3.973, 4.196, 21.949], [2.239, 4.67, 21.648], [4.484, 5.897, 17.891], [10.254, 8.957, 14.946], [3.912, 8.113, 14.676], [4.758, 2.298, 18.772], [4.824, 3.935, 17.912], [1.09, 5.817, 16.56], [1.602, 6.968, 14.307], [8.466, 2.427, 19.124], [3.672, 10.358, 19.021], [6.615, 4.512, 18.534], [7.355, 5.235, 20.901]]}, "structure_after_r2SCAN": {"cell_angstrom": [10.5, 10.5, 32.0], "elements": "O O O Si O O O Si Si Si O O O O Si O O O O O O O O O O Si Si O O O Si Si O Si O O Si O O O Si Si Si O Si O O Si O O O O O O O O Si O Si O O Si Si O Si O Si Si O Si O O O Hf O O Hf O O Hf O O O Hf O O Hf Hf Hf O O Hf Hf O O O Hf Hf O O O O O O O Hf O Hf Hf Hf O O O O O O O Hf O O Hf O O Hf O Hf O O O Hf Hf O Hf O O O O O O O O Hf Hf O Ta O O O O Ta O O O O O Ta O Ta O O O Ta Ta Ta Ta O O Ta O O O Ta O Ta O O O O O Ta O O O O O O", "tags": "100111011010110110000010100110101110001000001010011100100010110000110111221221111112122221112211212222122111121212221111221121111111212112222121111111111111111111111111111111111111111111", "positions_angstrom": [[7.28, 0.02, 12.468], [8.244, 7.063, 5.453], [1.873, 1.411, 7.272], [2.054, 4.533, 11.121], [9.915, 2.99, 16.345], [2.072, 5.998, 10.418], [1.326, 9.439, 7.541], [6.483, 6.648, 10.689], [10.149, 2.878, 9.862], [7.905, 9.722, 8.748], [4.215, 0.499, 15.822], [9.821, 8.393, 6.731], [7.195, 7.892, 11.499], [9.117, 7.335, 16.605], [4.308, 3.884, 6.661], [3.273, 7.599, 12.124], [5.771, 3.196, 10.448], [9.495, 9.501, 9.078], [7.973, 9.884, 5.537], [5.726, 4.216, 5.938], [7.394, 2.097, 5.805], [3.8, 10.243, 7.766], [1.856, 9.386, 13.258], [7.485, 3.846, 7.854], [7.361, 6.033, 9.462], [7.238, 3.66, 6.242], [0.405, 1.994, 7.021], [1.034, 3.462, 10.448], [5.502, 3.688, 13.347], [1.698, 5.361, 8.008], [6.213, 3.276, 14.744], [2.68, 9.256, 8.389], [3.5, 3.934, 10.814], [4.024, 8.419, 10.955], [9.564, 1.752, 10.847], [7.784, 0.582, 7.867], [1.443, 4.853, 6.477], [3.001, 4.612, 5.967], [7.611, 2.964, 12.125], [8.394, 4.509, 5.463], [8.338, 4.94, 8.712], [3.43, 1.327, 7.662], [1.965, 6.646, 8.947], [0.536, 7.417, 9.004], [6.637, 9.428, 11.478], [4.382, 4.26, 8.265], [9.21, 4.192, 9.811], [0.031, 8.687, 8.134], [7.431, 8.528, 7.71], [2.942, 9.301, 10.049], [5.035, 9.481, 11.666], [8.223, 2.101, 21.791], [0.649, 3.451, 6.384], [0.347, 5.81, 5.674], [6.965, 9.956, 9.986], [4.195, 2.248, 6.574], [9.213, 5.822, 5.989], [9.158, 5.789, 7.616], [6.27, 3.817, 11.887], [9.852, 1.128, 6.141], [1.875, 4.623, 12.734], [2.669, 8.027, 13.556], [8.248, 0.815, 6.314], [3.086, 7.684, 8.328], [8.273, 8.459, 6.294], [10.147, 2.132, 8.417], [9.212, 3.544, 14.972], [4.383, 3.327, 9.625], [3.798, 1.894, 9.134], [0.465, 9.97, 13.834], [5.298, 9.226, 17.212], [5.032, 7.303, 10.237], [9.228, 1.174, 24.176], [5.304, 10.011, 24.877], [5.714, 3.096, 22.381], [4.03, 2.868, 26.075], [5.503, 6.331, 24.565], [1.526, 0.826, 20.419], [9.565, 8.061, 23.836], [2.28, 0.899, 22.417], [2.249, 1.311, 17.455], [3.467, 5.449, 15.222], [8.53, 9.678, 22.387], [2.924, 7.894, 25.821], [9.874, 6.033, 22.531], [1.136, 4.544, 24.382], [5.397, 2.798, 24.534], [7.858, 1.131, 25.713], [0.466, 6.54, 24.364], [0.527, 8.812, 18.28], [5.763, 9.585, 22.901], [10.2, 2.132, 20.801], [2.684, 4.547, 25.684], [3.484, 9.849, 26.27], [8.927, 3.89, 23.875], [7.267, 6.924, 23.519], [0.065, 2.742, 24.642], [7.034, 0.342, 22.088], [6.103, 8.28, 25.366], [6.952, 6.119, 26.062], [3.89, 4.451, 24.039], [6.418, 4.517, 24.158], [1.922, 6.907, 22.89], [8.818, 9.652, 25.675], [1.229, 8.489, 24.912], [0.624, 8.048, 16.45], [0.634, 2.327, 22.549], [5.842, 9.194, 19.287], [7.68, 3.92, 22.322], [8.079, 7.753, 25.236], [1.306, 5.816, 19.264], [9.226, 2.801, 26.194], [4.522, 7.906, 20.137], [1.553, 2.877, 26.247], [1.654, 6.303, 26.126], [1.208, 0.885, 24.706], [3.386, 9.897, 22.024], [8.455, 7.669, 22.008], [6.682, 0.276, 20.11], [2.864, 3.838, 18.048], [10.315, 9.981, 24.113], [3.957, 7.921, 24.163], [6.604, 7.249, 18.375], [5.735, 6.299, 19.94], [6.241, 0.188, 26.452], [2.848, 1.974, 19.295], [6.937, 7.966, 20.72], [3.348, 2.38, 21.364], [2.905, 8.0, 17.019], [3.558, 7.972, 22.037], [0.656, 9.307, 20.166], [9.459, 4.072, 20.84], [7.99, 4.445, 25.56], [4.816, 6.112, 22.157], [6.521, 1.07, 24.148], [2.022, 7.949, 20.682], [7.65, 3.984, 15.078], [6.751, 2.884, 26.043], [9.382, 6.177, 25.572], [3.907, 1.072, 24.199], [4.109, 6.159, 26.084], [0.896, 6.275, 21.255], [2.783, 1.268, 25.845], [0.715, 10.022, 22.348], [8.337, 4.294, 19.252], [7.786, 9.345, 18.161], [1.607, 9.938, 16.211], [10.164, 4.733, 14.42], [6.338, 5.423, 11.727], [3.289, 9.96, 17.136], [0.905, 0.961, 14.43], [4.597, 4.579, 20.089], [0.819, 2.956, 19.187], [9.929, 10.429, 12.695], [6.136, 6.831, 15.768], [0.85, 1.569, 16.153], [7.24, 9.378, 15.442], [7.406, 7.905, 16.74], [9.239, 2.236, 13.994], [5.282, 3.527, 16.062], [9.95, 7.768, 20.641], [6.112, 0.301, 15.877], [1.04, 4.618, 18.004], [4.249, 6.862, 16.089], [8.658, 1.35, 12.439], [9.843, 0.658, 17.132], [1.731, 3.291, 15.537], [1.577, 4.985, 14.589], [9.559, 0.3, 19.962], [6.48, 1.66, 14.622], [6.914, 1.157, 17.289], [8.5, 0.581, 18.382], [9.558, 5.019, 18.139], [3.978, 4.259, 21.862], [2.243, 4.726, 21.554], [4.478, 5.924, 17.812], [10.264, 8.975, 14.876], [3.902, 8.146, 14.613], [4.774, 2.331, 18.731], [4.831, 3.962, 17.859], [1.099, 5.834, 16.488], [1.599, 6.978, 14.232], [8.493, 2.456, 19.025], [3.704, 10.395, 18.945], [6.622, 4.54, 18.441], [7.36, 5.282, 20.8]]}, "run_times": ["melt and quench of 2 cells with the learned potential PET-MAD, 64 runs (186 atoms): 2,757 to 5,511 s each on 4 vCPUs (AMD EPYC, Intel Xeon).", "r²SCAN relaxation, 128 runs (186 atoms): 140 to 1,916 s each on 16 vCPUs (AMD EPYC, Intel Xeon).", "HSE06 single point, 4 runs (186 atoms): 699 to 1,373 s each on 16 vCPUs (AMD EPYC, Intel Xeon)."]}